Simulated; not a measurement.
{"formula": "Hg3ZnS4", "space_group": "P-43m", "property": "point defect", "of": {"defect": "interstitial H"}, "method": {"name": "HSE06 supercell at one k-point, with the atoms held where r²SCAN+rVV10 left them after a search in PBEsol, and corrected for its size", "program": "VASP 6.6.1, with our DFT code for the band gap and the permittivities, and pydefect 0.10.1 for the correction", "known_error": "Hydrogen's levels were 0.09 eV from measured ones on average in eight semiconductors."}, "notes": ["Charges from +1 to −1 were calculated, in a supercell of 48 atoms whose images lie 10.0 Å apart. There, at one mean-value k-point, away from Γ, VASP relaxed eleven defect structures with PBEsol, and then, with r²SCAN+rVV10, the best at each charge that the defect held. A relaxation stops, often at its first step in the second functional, once it is predicted to gain under 4 meV more in the first or 8 meV in the second, and that gain is counted. One that runs out of steps may have up to 50 meV left. The size correction (after Kumagai and Oba) uses a static permittivity of 18.5, from our DFT code's perturbation theory with r²SCAN. That functional gives this crystal a direct gap of only 0.44 eV, so the permittivity is a rough one, from a coarse k-mesh that avoids the points of high symmetry.", "Only its likeliest places were calculated, so a lower one may have been missed. Only the nearest neighbours are listed, so longer bonds may be left out.", "A shallow level's depth isn't the hybrid's own, since the model takes its mass and permittivity from the study in r²SCAN."], "caution": "The crystal's structure or ground state is in some doubt; see the notes after the results.", "values": {"host_band_gap_eV": 1.04, "stable_charges": [1, 0], "transition_levels": [{"charges": "+1/0", "above_valence_band_eV": 1.04, "below_conduction_band_eV": 0.0, "kind": "shallow donor"}]}, "structure": {"cell": {"a": 5.757}, "sites": [["Hg", "3c", 0, 0.5, 0.5], ["Zn", "1a", 0, 0, 0], ["S", "4e", 0.2343, 0.2343, 0.2343]], "relaxed_in": "r²SCAN+rVV10", "starting_structure": "a calculated one from the Alexandria database"}, "ground_state": {"method": "r²SCAN+rVV10", "program": "our DFT code", "energy_above_hull_meV_per_atom": 42, "magnetic_order": "none"}, "notes_on_the_results": {"notes": ["VASP then ran HSE06 on two of the defect's structures and on the perfect cell, with the atoms held. Those are the states that were stable in r²SCAN or might become so, and the hybrid hasn't tested any other charge. The valence-band top is the perfect cell's highest level, moved by r²SCAN's step from its k-point to the true top, and the gap of 1.0 eV is HSE06's by our DFT code. These values leave out spin–orbit coupling, which narrows the ground state's gap by 0.04 eV.", "As the Fermi level rises through the gap, the defect's charge goes from +1 to 0. (+1/0) is shallow: no deeper state of its electron was found, and a hydrogen-like model with a calculated band mass of 0.085 free-electron masses binds it by under 0.01 eV. No negative state was found to be stable in the gap.", "Counting from the valence-band top, the study from r²SCAN+rVV10's energies, in the same gap, has (+1/0) shallow, under 0.01 eV from the conduction-band bottom by a hydrogen-like model.", "At a charge of +1, it has 1 S at 1.35 Å, and one Hg atom has moved 0.8 Å away from it.", "The remaining notes are on the crystal's structure and ground state.", "In r²SCAN+rVV10, a gap as narrow as this crystal's is often half the real one, or less."]}, "run_times": {"this_property": ["Our DFT code, r²SCAN single point, 2 runs (8 atoms): 4 s (54 k-points) and 6 s (256 k-points) on 4 vCPUs (AMD EPYC).", "Our DFT code, r²SCAN single point with band energies, 3 runs (8 atoms): from 5 s (128 k-points, bands at 2 k-points) to 12 s (128 k-points, bands at 48 k-points) on 4 vCPUs (AMD EPYC), summing to 25 s.", "Our DFT code, HSE06 single point with band energies (8 atoms, 5×5×5 k-mesh, bands at 2 k-points): 45 s on 16 vCPUs (AMD EPYC).", "Our DFT code, r²SCAN DFPT permittivity and Born charges with their ground state (8 atoms, 54 k-points): 1.7 min on 4 vCPUs (AMD EPYC).", "Our DFT code, r²SCAN DFPT Γ-point phonons with their ground state (8 atoms, 54 k-points): 9.4 min on 4 vCPUs (AMD EPYC).", "pydefect, finite-size charge corrections, 13 runs: 2 to 4 s each on 4 vCPUs (AMD EPYC), summing to 30 s.", "Its runs, timed or not, include those on the perfect crystal, and the semilocal search for the defect's structures."]}}